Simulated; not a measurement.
{"formula": "Rb2LiBaBr5", "space_group": "Cmc2_1", "property": "electric field gradients and quadrupole couplings", "method": {"name": "r²SCAN+rVV10", "program": "dft", "known_error": "In our tests on 74 crystals, 83 quadrupole couplings of various elements lay typically 10% from the measured ones, and within 25% four times in five, though small ones can be far off."}, "notes": ["The gradients are for atoms at rest. Vzz is the tensor's principal value of largest size. A coupling is the size of eQVzz/h, for the isotope's tabulated quadrupole moment Q (Stone, IAEA, INDC(NDS)-0833, 2021). A site's number counts its element's sites in the structure's order.", "The remaining notes are on the crystal's structure and ground state.", "The gap of a halide in r²SCAN+rVV10 is typically 25 to 35% too narrow, by our tests."], "caution": "Some of these results are doubtful; see the notes after them.", "values": {"sites": {"Rb1": {"Vzz_1e21_V_per_m2": 2.13, "asymmetry": 0.58, "isotope": "87Rb", "quadrupole_coupling_size_MHz": 6.86, "highest_NQR_line_MHz": 3.62}, "Rb2": {"Vzz_1e21_V_per_m2": -2.21, "asymmetry": 0.68, "isotope": "87Rb", "quadrupole_coupling_size_MHz": 7.13, "highest_NQR_line_MHz": 3.83}, "Li": {"Vzz_1e21_V_per_m2": 0.086, "asymmetry": 0.36, "isotope": "7Li", "quadrupole_coupling_size_MHz": 0.083, "highest_NQR_line_MHz": 0.043}, "Ba": {"Vzz_1e21_V_per_m2": 6.19, "asymmetry": 0.93, "isotope": "137Ba", "quadrupole_coupling_size_MHz": 35.4, "highest_NQR_line_MHz": 20.1}, "Br1": {"Vzz_1e21_V_per_m2": 5.88, "asymmetry": 0.53, "Vzz_axis": "along a", "isotope": "79Br", "quadrupole_coupling_size_MHz": 43.9, "highest_NQR_line_MHz": 23.0}, "Br2": {"Vzz_1e21_V_per_m2": -4.76, "asymmetry": 0.32, "Vzz_axis": "towards a neighbouring Rb", "isotope": "79Br", "quadrupole_coupling_size_MHz": 35.6, "highest_NQR_line_MHz": 18.1}, "Br3": {"Vzz_1e21_V_per_m2": -0.82, "asymmetry": 0.18, "Vzz_axis": "along a", "isotope": "79Br", "quadrupole_coupling_size_MHz": 6.15, "highest_NQR_line_MHz": 3.09}, "Br4": {"Vzz_1e21_V_per_m2": 1.19, "asymmetry": 0.4, "Vzz_axis": "at 35° to its shortest bond (to Ba)", "isotope": "79Br", "quadrupole_coupling_size_MHz": 8.86, "highest_NQR_line_MHz": 4.55}, "Br5": {"Vzz_1e21_V_per_m2": 3.0, "asymmetry": 0.3, "Vzz_axis": "towards a neighbouring Li", "isotope": "79Br", "quadrupole_coupling_size_MHz": 22.4, "highest_NQR_line_MHz": 11.3}}}, "structure": {"cell": {"a": 4.684, "b": 19.211, "c": 13.905}, "sites": [["Rb", "4a", 0, 0.1021, 0], ["Rb", "4a", 0, 0.1297, 0.3443], ["Li", "4a", 0, 0.4644, 0.2726], ["Ba", "4a", 0, 0.1882, 0.6505], ["Br", "4a", 0, 0.0238, 0.6945], ["Br", "4a", 0, 0.2859, 0.9978], ["Br", "4a", 0, 0.3271, 0.3095], ["Br", "4a", 0, 0.3504, 0.6713], ["Br", "4a", 0, 0.4833, 0.9328]], "relaxed_in": "r²SCAN+rVV10", "starting_structure": "a calculated one from the Alexandria database"}, "ground_state": {"method": "r²SCAN+rVV10", "program": "dft", "energy_above_hull_meV_per_atom": 40, "magnetic_order": "none"}, "notes_on_the_results": {"notes": ["By Löwdin's projections, Br1's p orbital along the axis of Vzz holds 1.87 electrons, and the two across it 1.89 each on average; Br2's p orbital along the axis of Vzz holds 1.89 electrons, and the two across it 1.83 each on average; Br5's p orbital along the axis of Vzz holds 1.91 electrons, and the two across it 1.93 each on average. These counts move charge from anions to cations, so they compare only between sites with like neighbours, and to about 0.03 electron. In our tests an imbalance of under 0.2 electron followed the gradient poorly.", "Where the asymmetry is near 1, Vzz's sign and axis say little."]}, "run_times": {"this_property": ["r²SCAN+rVV10 single point with electric field gradients (18 atoms, 80 k-points): 25 s on 16 vCPUs (Intel Xeon).", "r²SCAN+rVV10 single point (18 atoms, 80 k-points): 23 s on 16 vCPUs (Intel Xeon).", "Together these used 13 vCPU-minutes."]}}